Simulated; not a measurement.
{"formula": "Sc6TeO12", "space_group": "R-3", "property": "point defect", "of": {"defect": "Te vacancy"}, "method": {"name": "HSE06 supercell at one k-point, with the atoms held where r²SCAN left them after a search in PBEsol, and corrected for its size", "program": "VASP 6.6.1, with our DFT code for the band gap and the permittivities, and pydefect 0.10.1 for the correction", "known_error": "This sort of defect wasn't checked systematically, but donors' levels deeper than 0.1 eV were 0.3 eV from measured ones on average, and anion vacancies' 0.5 eV; it binds localised holes less deeply than our study in r²SCAN, by up to 2 eV in the widest gaps."}, "notes": ["Charges from +4 to −6 were calculated, in a supercell of 114 atoms whose images lie 11.1 Å apart. There, at one mean-value k-point, away from Γ, VASP relaxed 91 defect structures with PBEsol, and then, with r²SCAN, the best at each charge that the defect held. A relaxation stops, often at its first step in the second functional, once it is predicted to gain under 4 meV more in the first or 8 meV in the second, and that gain is counted. One that runs out of steps may have up to 50 meV left. The size correction (after Kumagai and Oba) uses a static permittivity of 17.1 to 18.2 by axis.", "Only the nearest neighbours are listed, so longer bonds may be left out.", "The remaining notes are on the crystal's structure and ground state.", "The gap in r²SCAN is typically 20 to 30% too narrow, by our tests."], "caution": "Some of these results are doubtful; see the notes after them.", "structure": {"cell": {"a": 9.253, "c": 8.734}, "sites": [["Sc", "18f", 0.0342, 0.2491, 0.64], ["Te", "3a", 0, 0, 0], ["O", "18f", 0.0252, 0.2182, 0.3959], ["O", "18f", 0.0286, 0.1881, 0.8821]], "relaxed_in": "r²SCAN", "starting_structure": "a calculated one from the Materials Cloud three-dimensional crystals database, as copied in the data set Massive Atomic Diversity"}, "values": {"host_band_gap_eV": 5.4, "stable_charges": null, "transition_levels": [{"charges": "+4/+3", "above_valence_band_eV": 0.63, "below_conduction_band_eV": 4.77}, {"charges": "+3/+2", "above_valence_band_eV": 1.47, "below_conduction_band_eV": 3.93}, {"charges": "+2/0", "above_valence_band_eV": 2.04, "below_conduction_band_eV": 3.36}, {"charges": "0/-2", "above_valence_band_eV": null, "below_conduction_band_eV": null}, {"charges": "-2/-6", "above_valence_band_eV": null, "below_conduction_band_eV": null}]}, "ground_state": {"method": "r²SCAN", "program": "our DFT code", "energy_above_hull_meV_per_atom": 0, "magnetic_order": "none"}, "notes_on_the_results": {"notes": ["VASP then ran HSE06 on twelve of the defect's structures and on the perfect cell, with the atoms held. Those are the states that were stable in r²SCAN or might become so, and the hybrid hasn't tested any other charge. The valence-band top is the perfect cell's highest level, moved by r²SCAN's step from its k-point to the true top, and the gap of 5.4 eV is HSE06's by our DFT code. These values leave out spin–orbit coupling, which hardly changes the ground state's gap.", "A hybrid can put a charge's structures and spins in another order than r²SCAN does, and tends to favour bonds between anions. So any other one that r²SCAN had relaxed was to be repeated too, if by r²SCAN's differences of energy it would come within 0.2 eV of being stable in HSE06, or within 0.8 eV where it has more such bonds than r²SCAN's choice. None came so near.", "The level (+4/+3) lies 0.63 eV above the valence-band top and 4.77 eV below the conduction-band bottom. (+3/+2) lies 1.47 eV above the valence-band top and 3.93 eV below the conduction-band bottom. (+2/0) lies 2.04 eV above the valence-band top and 3.36 eV below the conduction-band bottom. It takes more than one electron at once (negative U), and there the charge +1 lies 0.18 eV higher.", "At a charge of −6, its 6 nearest O (at first 1.92 Å away) move about 0.35 Å outwards. At a charge of −2, one O atom nearby moves 1.4 Å towards the site, and then has 2 O at 1.44 to 1.49 Å. At a charge of 0, one O atom nearby moves 1.6 Å towards the site, and then has 2 O at 1.45 to 1.48 Å, while one other O atom moves 1.6 Å, and 5 atoms have between them formed 3 O–O bonds of 1.45 to 1.48 Å. At a charge of +2, one O atom nearby moves 1.5 Å, and then has 2 O at 1.45 Å, while one other O atom moves 1.3 Å, and 6 atoms have between them formed 4 O–O bonds of 1.44 to 1.47 Å. At a charge of +3, with one unpaired electron and 94% of the atoms' spin on six O, one O atom nearby moves 1.6 Å, and then has 2 O at 1.40 Å, while one other O atom moves 1.5 Å, and 6 atoms have between them formed 4 O–O bonds of 1.40 Å.", "At a charge of +4, HSE06 leaves a force of 1.4 eV/Å, net of any in the perfect cell, on an atom, so that state might gain up to some tenths of an eV by relaxing. With self-interaction taken out, the study in r²SCAN traps a hole 2.89 eV from the valence-band top, at a charge of −5. Methods can differ by half an eV or more on such a carrier, even on one structure.", "At a charge of −2 and −4 at least one starting structure didn't settle, or rearranged the whole cell, and is left out. At a charge of −4 or above, the vacancy's holes can bond the anions around it in many ways. So further starting structures brought those anions together, or moved one towards the empty site. The most promising new structures, if any, were also relaxed in r²SCAN, and count where it finds them clearly lower. A still lower one isn't ruled out. At a charge of −6 the correction for the cell's size is 5.2 eV. It takes the charge as a point, and hasn't been tested here at so high a charge, so what rests on that state is less sure than usual.", "The study in r²SCAN has these doubts, which the hybrid hasn't tested. With the Fermi level at the conduction-band bottom, Sc on Te's site and a distant vacancy of Sc together cost 3.6 eV less, so there this vacancy may turn into such a pair.", "HSE06 often makes so wide a gap too narrow, by a few tenths of an eV or, in the widest, by over 2 eV, so levels may lie further from one edge or both than is given, and one just inside the true gap may be missed.", "Separate calculations, on this crystal or similar ones, suggest that, at a charge of −3, −4, −5 or −6, the vacancy may have a lower structure than this search found, in which an atom of another element has left its own site for the empty one. So the values that this is estimated to change most aren't given, and others may be off by some tenths of an eV. The other values and notes are for the structures that were found, which may persist behind a barrier that wasn't calculated."]}, "run_times": {"this_property": ["Our DFT code, HSE06 single point with band energies (19 atoms, 3×3×3 k-mesh, bands at 5 k-points): 76 s on 16 vCPUs (AMD EPYC).", "Our DFT code, r²SCAN single point with band energies (19 atoms, 100 k-points, bands at 4 k-points): 11 s on 4 vCPUs (AMD EPYC).", "Our DFT code, r²SCAN DFPT Γ-point phonons, permittivity and Born charges with their ground state (19 atoms, 54 k-points, further k-points of its own for the field's response): 33 s on 16 vCPUs (AMD EPYC).", "pydefect, finite-size charge corrections, 110 runs: 2 to 9 s each on 4 vCPUs, summing to 5.1 min.", "Its runs, timed or not, include those on the perfect crystal, and the semilocal search for the defect's structures."]}}